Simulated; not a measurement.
{"formula": "Ba3SnSb2O9", "space_group": "P-3m1", "property": "band gap", "method": {"name": "HSE06, without phonons or spin–orbit coupling, but for the values that name the coupling", "program": "dft", "known_error": "In our tests HSE06 closed several narrow gaps, of up to 0.3 eV, and an optical one of 0.75 eV. A zero can also be false where the real crystal has a lower symmetry."}, "notes": ["The calculation keeps the crystal's symmetry, so it could miss a gap that needs orbitals or charges to order, or atoms to pair."], "caution": "The crystal's structure or ground state is in some doubt; see the notes after the results.", "values": {"band_gap_eV": 0.0, "band_gap_with_spin_orbit_eV": 0.0}, "structure": {"cell": {"a": 5.944, "c": 7.283}, "sites": [["Ba", "1a", 0, 0, 0], ["Ba", "2d", "1/3", "2/3", 0.3334], ["Sn", "1b", 0, 0, 0.5], ["Sb", "2d", "1/3", "2/3", 0.8305], ["O", "3e", 0.5, 0, 0], ["O", "6i", 0.1669, 0.8331, 0.6649]], "relaxed_in": "r²SCAN", "starting_structure": "a calculated one from the Alexandria database"}, "ground_state": {"method": "r²SCAN", "program": "dft", "energy_above_hull_meV_per_atom": 72, "band_gap_eV": 0.0, "band_gap_with_spin_orbit_eV": 0.0, "magnetic_order": "none"}, "notes_on_the_results": {"notes": ["When HSE06 is made self-consistent with spin–orbit coupling, there is still no gap.", "The remaining notes are on the crystal's structure and ground state.", "By the formula's charges, its Sb has a partly filled s shell, so in the real crystal those ions may split into two valences and open a gap. In our tests BaBiO₃, SrBiO₃ and BiO₂ were metals with one Bi site, but had gaps in lower forms with two."]}, "run_times": {"this_property": ["HSE06 single point with band energies (15 atoms, 100 k-points, bands at 3 k-points): 2.2 min on 16 vCPUs (AMD EPYC).", "r²SCAN+SOC single point with band energies (15 atoms, 144 k-points, with a search for the band edges over many further k-points): 17 s on 16 vCPUs (AMD EPYC).", "HSE06+SOC single point with band energies (15 atoms, 100 k-points, bands at 1 k-point): 6.0 min on 32 vCPUs (AMD EPYC).", "Together these used 3.9 vCPU-hours."]}}